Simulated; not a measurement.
{"material": "amorphous La₀.₅Sc₀.₅O₁.₂₉N₀.₁₄ on GaN", "family": "amorphous insulators on GaN and silicon carbide", "design": {"channel": "GaN", "host": "Sc", "guest": "La", "share": 0.5, "nitrogen": 0.1}, "what": "one cell of amorphous La₀.₅Sc₀.₅O₁.₂₉N₀.₁₄", "formula": "La20Sc20N6O51", "method": "Quenched from the melt with the learned potential PET-MAD, which also gave the vibrations, and relaxed with its cell in r²SCAN (our DFT code). The gap with vibrations is from one snapshot, so its difference from the gap at rest is noisy. A gap is at Γ. It passes over one filled level for every 20 anions, and up to as many empty ones that are spread over fewer than ten atoms. The optical permittivity is from r²SCAN in VASP.", "check_against_measurements": {"summary": "Barriers for holes were compared with 18 photoemission values from three groups, mostly of simple oxides on GaN. A change of insulator within one group's values was 0.63 eV off, against 1.03 eV for predicting no change, but among the metal oxides alone it was hardly better than predicting no change. Barriers for electrons failed the same check (1.6 eV off, no better than no change), and oxynitrides, the interface's own dipole and the other properties are unchecked.", "properties": {"barrier for holes": {"bar": "missed, with an error in a change of 0.63 eV, where 0.5 was allowed and predicting no change gives 1.03", "least_change_taken_as_resolved": "0.65 eV"}}, "failed": {"barrier for electrons": "an error in a change of 1.63 eV, against a bar of 0.50 and 1.60 for predicting no change"}}, "known_limit": "Against 12 measured cases on GaN and SiC, ten of this method's conduction edges were within about 0.8 eV, as often high as low. MgO's was about 3 eV too low, and that of an oxide of Al and Ti 1.5 eV too high. So a change in the barrier for electrons between insulators was no better than predicting none.", "caveats": ["By our own rule, a cell is partly crystallised if its cations' strongest Bragg peak is over half a perfect crystal's. Glassy ones have 0.15 to 0.4 of it, and some lie between.", "The hybrid's gaps of these glasses can miss those of real films by about 2 eV either way. Silica's is 9.9 eV against a measured 8.9 (Afanas'ev and Stesmans, 2000), and MgO's barriers on GaN are 2.3 eV for holes and 0.1 for electrons, against a measured 1.2 and 2.8 (Supardan and colleagues, 2019)."], "quench_ps": 13.8, "partly_crystallised": false, "density_g_cm3": 5.09, "optical_permittivity_zz": 4.493, "gap_ev": {"r2scan": 3.101, "hse06": 3.908, "dielectric_dependent_pbe0": 4.444, "dielectric_dependent_pbe0_with_vibrations": 4.097}, "cations": {"La": {"anions_around": 6.45, "median_bond_angstrom": 2.477}, "Sc": {"anions_around": 5.45, "median_bond_angstrom": 2.1}}, "largest_force_left_ev_angstrom": 0.055, "structure_from_learned_potential": {"lattice_angstrom": [[11.403, 0.0, 0.0], [0.0, 11.403, 0.0], [0.0, 0.0, 11.403]], "sites_fractional": [["La", 0.9596, 0.065, 0.8594], ["O", 0.5854, 0.1678, 0.1087], ["La", 0.8459, 0.3367, 0.6512], ["O", 0.3346, 0.2952, 0.1386], ["O", 0.7545, 0.1765, 0.7408], ["O", 0.2142, 0.3423, 0.7055], ["La", 0.3947, 0.8936, 0.2152], ["La", 0.5528, 0.4797, 0.4159], ["La", 0.7267, 0.2476, 0.934], ["La", 0.8431, 0.9444, 0.2059], ["La", 0.6643, 0.611, 0.6753], ["Sc", 0.9342, 0.2021, 0.1088], ["Sc", 0.9285, 0.0287, 0.4731], ["O", 0.5688, 0.6628, 0.5013], ["O", 0.7553, 0.7284, 0.3204], ["O", 0.9074, 0.142, 0.2728], ["Sc", 0.6279, 0.3402, 0.1758], ["O", 0.4445, 0.4571, 0.6306], ["La", 0.3719, 0.0319, 0.503], ["O", 0.6629, 0.3583, 0.5452], ["O", 0.0147, 0.2095, 0.7086], ["N", 0.0635, 0.3254, 0.2021], ["O", 0.0048, 0.6472, 0.2397], ["O", 0.2377, 0.0666, 0.6576], ["Sc", 0.4576, 0.2538, 0.0132], ["N", 0.7604, 0.9793, 0.4102], ["La", 0.375, 0.7155, 0.5359], ["Sc", 0.116, 0.872, 0.0253], ["O", 0.5504, 0.1277, 0.873], ["Sc", 0.6316, 0.5273, 0.9322], ["O", 0.1648, 0.2102, 0.9402], ["N", 0.3369, 0.4612, 0.378], ["O", 0.5362, 0.2918, 0.3239], ["O", 0.0324, 0.711, 0.7188], ["O", 0.6942, 0.4276, 0.7961], ["La", 0.413, 0.7843, 0.9186], ["O", 0.7367, 0.6321, 0.0389], ["O", 0.8004, 0.6826, 0.8149], ["N", 0.5684, 0.3901, 0.0174], ["Sc", 0.1819, 0.3288, 0.0641], ["Sc", 0.151, 0.2106, 0.5926], ["O", 0.8978, 0.4602, 0.36], ["Sc", 0.8915, 0.6329, 0.4032], ["O", 0.8296, 0.9157, 0.8088], ["La", 0.8648, 0.5074, 0.1641], ["O", 0.6612, 0.5094, 0.2373], ["O", 0.1939, 0.7329, 0.9264], ["La", 0.1378, 0.0668, 0.2541], ["O", 0.2387, 0.8493, 0.4607], ["O", 0.033, 0.0401, 0.0819], ["Sc", 0.8737, 0.7937, 0.6812], ["O", 0.8585, 0.6188, 0.5741], ["O", 0.4783, 0.725, 0.1241], ["O", 0.1543, 0.4584, 0.9449], ["O", 0.8073, 0.0794, 0.0229], ["O", 0.7961, 0.3213, 0.1334], ["O", 0.9729, 0.9308, 0.6134], ["La", 0.1392, 0.4999, 0.3159], ["O", 0.0669, 0.6529, 0.4543], ["O", 0.9364, 0.2749, 0.9356], ["O", 0.5472, 0.1116, 0.5808], ["N", 0.4037, 0.9724, 0.0136], ["La", 0.3035, 0.0927, 0.8571], ["O", 0.0963, 0.392, 0.4932], ["Sc", 0.3627, 0.2769, 0.3201], ["Sc", 0.0553, 0.5657, 0.6118], ["Sc", 0.6619, 0.8295, 0.444], ["O", 0.14, 0.9631, 0.8653], ["La", 0.6756, 0.1627, 0.4225], ["Sc", 0.5807, 0.0087, 0.0132], ["O", 0.3185, 0.2439, 0.5004], ["La", 0.6526, 0.9908, 0.7243], ["O", 0.3389, 0.091, 0.3084], ["La", 0.3263, 0.4902, 0.8146], ["O", 0.6833, 0.8657, 0.1082], ["La", 0.1623, 0.865, 0.6824], ["Sc", 0.0768, 0.3308, 0.8263], ["O", 0.079, 0.1436, 0.4428], ["La", 0.0198, 0.6288, 0.9007], ["N", 0.1943, 0.865, 0.1928], ["O", 0.4929, 0.8769, 0.4129], ["O", 0.5081, 0.6077, 0.8395], ["O", 0.9911, 0.4694, 0.7497], ["O", 0.3737, 0.8354, 0.6978], ["O", 0.6067, 0.8737, 0.8869], ["Sc", 0.9733, 0.2819, 0.374], ["O", 0.8595, 0.2084, 0.493], ["O", 0.3917, 0.3023, 0.8557], ["O", 0.7062, 0.8166, 0.6176], ["Sc", 0.6401, 0.697, 0.173], ["Sc", 0.1127, 0.7931, 0.3363], ["La", 0.5382, 0.2859, 0.6968], ["O", 0.9495, 0.8018, 0.0056], ["Sc", 0.2889, 0.4172, 0.5481], ["O", 0.234, 0.5808, 0.6344], ["O", 0.0036, 0.9236, 0.3461], ["Sc", 0.7716, 0.8041, 0.9422]]}, "structure_after_r2scan": {"lattice_angstrom": [[11.614, 0.019, 0.002], [0.019, 11.2, 0.085], [0.002, 0.085, 11.481]], "sites_fractional": [["La", 0.9603, 0.0602, 0.8636], ["O", 0.5885, 0.1658, 0.1087], ["La", 0.8481, 0.3358, 0.6518], ["O", 0.3353, 0.2931, 0.1357], ["O", 0.754, 0.1772, 0.7399], ["O", 0.2137, 0.34, 0.7039], ["La", 0.3916, 0.8958, 0.2153], ["La", 0.5493, 0.4802, 0.414], ["La", 0.7289, 0.2473, 0.9352], ["La", 0.847, 0.9424, 0.2035], ["La", 0.6686, 0.6075, 0.6721], ["Sc", 0.9354, 0.2063, 0.107], ["Sc", 0.9279, 0.0286, 0.4713], ["O", 0.5707, 0.6639, 0.5007], ["O", 0.7559, 0.7271, 0.3194], ["O", 0.9073, 0.1442, 0.2714], ["Sc", 0.6294, 0.3383, 0.1747], ["O", 0.4404, 0.459, 0.625], ["La", 0.372, 0.0336, 0.5033], ["O", 0.6638, 0.3692, 0.549], ["O", 0.0166, 0.2059, 0.7084], ["N", 0.0666, 0.3223, 0.1997], ["O", 0.0034, 0.6532, 0.243], ["O", 0.2369, 0.0666, 0.6561], ["Sc", 0.4597, 0.2513, 0.0133], ["N", 0.7623, 0.98, 0.4103], ["La", 0.3798, 0.7163, 0.5435], ["Sc", 0.1146, 0.8672, 0.0289], ["O", 0.5558, 0.1294, 0.8747], ["Sc", 0.6284, 0.5295, 0.9317], ["O", 0.1655, 0.2074, 0.9423], ["N", 0.3349, 0.4624, 0.3746], ["O", 0.5348, 0.2892, 0.3224], ["O", 0.0313, 0.7101, 0.719], ["O", 0.6921, 0.427, 0.7986], ["La", 0.411, 0.7836, 0.9213], ["O", 0.7307, 0.634, 0.039], ["O", 0.8002, 0.6786, 0.8161], ["N", 0.5677, 0.3907, 0.0188], ["Sc", 0.1847, 0.3283, 0.0622], ["Sc", 0.1484, 0.2116, 0.5902], ["O", 0.8994, 0.4604, 0.3607], ["Sc", 0.8935, 0.6353, 0.4047], ["O", 0.8293, 0.9143, 0.8083], ["La", 0.8593, 0.5166, 0.1678], ["O", 0.6584, 0.5102, 0.2377], ["O", 0.1939, 0.7278, 0.9332], ["La", 0.1354, 0.0699, 0.2549], ["O", 0.2409, 0.847, 0.4636], ["O", 0.0317, 0.0378, 0.0831], ["Sc", 0.8732, 0.7923, 0.6809], ["O", 0.8596, 0.6189, 0.5744], ["O", 0.4789, 0.7255, 0.1243], ["O", 0.1556, 0.4568, 0.9401], ["O", 0.8115, 0.078, 0.0247], ["O", 0.7974, 0.3264, 0.1298], ["O", 0.9715, 0.9289, 0.6122], ["La", 0.1379, 0.501, 0.3134], ["O", 0.0643, 0.6535, 0.4555], ["O", 0.9379, 0.2744, 0.9331], ["O", 0.545, 0.1136, 0.585], ["N", 0.4063, 0.9744, 0.0135], ["La", 0.3004, 0.0919, 0.8542], ["O", 0.0984, 0.3951, 0.4943], ["Sc", 0.363, 0.2779, 0.316], ["Sc", 0.0583, 0.5638, 0.6105], ["Sc", 0.6625, 0.8293, 0.4433], ["O", 0.1401, 0.9588, 0.8664], ["La", 0.6751, 0.1624, 0.429], ["Sc", 0.5815, 0.0052, 0.0145], ["O", 0.3135, 0.2433, 0.4949], ["La", 0.6534, 0.9901, 0.7275], ["O", 0.3346, 0.0905, 0.3078], ["La", 0.3235, 0.4907, 0.8104], ["O", 0.6846, 0.8675, 0.1098], ["La", 0.16, 0.8652, 0.6798], ["Sc", 0.0781, 0.3274, 0.8253], ["O", 0.0758, 0.1456, 0.4417], ["La", 0.0213, 0.6255, 0.8987], ["N", 0.1954, 0.8646, 0.1946], ["O", 0.4968, 0.8826, 0.4114], ["O", 0.5053, 0.6073, 0.8374], ["O", 0.9924, 0.4664, 0.7475], ["O", 0.3715, 0.8382, 0.7024], ["O", 0.6081, 0.8705, 0.8897], ["Sc", 0.9703, 0.2827, 0.3713], ["O", 0.8589, 0.2092, 0.4919], ["O", 0.391, 0.3017, 0.8572], ["O", 0.7078, 0.8176, 0.6167], ["Sc", 0.638, 0.6987, 0.1736], ["Sc", 0.115, 0.7935, 0.3401], ["La", 0.5417, 0.2897, 0.701], ["O", 0.9477, 0.8005, 0.0057], ["Sc", 0.288, 0.417, 0.5436], ["O", 0.2326, 0.5843, 0.6334], ["O", 0.0043, 0.9226, 0.3474], ["Sc", 0.7723, 0.8012, 0.942]]}, "run_times": ["r²SCAN and HSE06 on the channel's crystal in our DFT code (4 atoms): 11 s on 16 vCPUs (Intel Xeon).", "melt, quench and vibrations of the glass with PET-MAD, 6 runs (97 atoms): 1,010 to 1,946 s each on 4 vCPUs (AMD EPYC, Intel Xeon).", "r²SCAN relaxation of the glass in our DFT code, 6 runs (97 atoms): 165 to 887 s each on 16 vCPUs (Intel Xeon).", "levels of the glass in our DFT code, once with HSE06 and twice with dielectric-dependent PBE0, 6 runs (97 atoms): 393 to 632 s each on 16 vCPUs (Intel Xeon).", "melt and quench of the insulator on the channel with PET-MAD, 10 runs (279 atoms): 744 to 1,573 s each on 16 vCPUs (AMD EPYC, Intel Xeon).", "r²SCAN relaxation of the stack in our DFT code, 10 runs (369 atoms): 526 to 1,465 s each on 16 vCPUs (AMD EPYC, Intel Xeon)."]}